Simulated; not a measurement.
{"formula": "Y2CuTe4", "space_group": "Fd-3m", "property": "band gap", "method": {"name": "HSE06, without phonons or spin–orbit coupling, but for the values that name the coupling", "program": "dft", "known_error": "In our tests HSE06 closed several narrow gaps, of up to 0.3 eV, and an optical one of 0.75 eV. A zero can also be false where the real crystal has a lower symmetry."}, "notes": ["The calculation keeps the crystal's symmetry, so it could miss a gap that needs orbitals or charges to order, or atoms to pair."], "structure": {"origin_choice": 2, "cell": {"a": 12.114}, "sites": [["Y", "16c", 0, 0, 0], ["Cu", "8b", 0.375, 0.375, 0.375], ["Te", "32e", 0.2522, 0.2522, 0.2522]], "relaxed_in": "r²SCAN+rVV10", "starting_structure": "a calculated one from the Open Quantum Materials Database"}, "values": {"band_gap_eV": 0.0, "band_gap_with_spin_orbit_eV": 0.0}, "ground_state": {"method": "r²SCAN+rVV10", "program": "dft", "energy_above_hull_meV_per_atom": 91, "band_gap_eV": 0.0, "band_gap_with_spin_orbit_eV": 0.0, "magnetic_order": "none"}, "notes_on_the_results": {"notes": ["When HSE06 is made self-consistent with spin–orbit coupling, there is still no gap."]}, "run_times": {"this_property": ["HSE06 single point with band energies (14 atoms, 4×4×4 k-mesh, bands at 2 k-points): 2.0 min on 16 vCPUs (Intel Xeon).", "HSE06 single point (14 atoms, 4×4×4 k-mesh): 62 s on 16 vCPUs (Intel Xeon).", "r²SCAN+SOC single point with band energies (14 atoms, 4×4×4 k-mesh, with a search for the band edges over many further k-points): 28 s on 16 vCPUs (Intel Xeon).", "HSE06+SOC single point with band energies (14 atoms, 4×4×4 k-mesh, bands at 1 k-point): 14 min on 16 vCPUs (Intel Xeon).", "r²SCAN single point, 2 runs (14 atoms): 11 s (3×3×3 k-mesh) and 24 s (6×6×6 k-mesh) on 4 vCPUs (Intel Xeon).", "r²SCAN single point with band energies (14 atoms, 5×5×5 k-mesh, bands at 29 k-points): 10 s on 16 vCPUs (Intel Xeon).", "Together these used 4.9 vCPU-hours."]}}